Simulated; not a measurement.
{"formula": "Sc2HBr3", "space_group": "C2/m", "property": "Bader charges", "method": {"name": "r²SCAN+rVV10, with Bader's analysis of the density", "program": "our DFT code", "known_error": "In our tests on over 100 crystals, our DFT code's and VASP's mean charges of an element differed by 0.01 e in the median, and by about 0.3 e at most, in perchlorates, where our DFT code's match a calculation with all the electrons."}, "notes": ["Sites are numbered by element in the order of the structure's list, and are given only where an element's atoms differ by 0.05 e or more.", "A Bader charge is not an oxidation state: in a salt it's usually smaller, and in an alloy it also counts how the atoms share the space.", "Our own script averages the atoms' charges, and gives any maximum of the density on a bond between two like atoms of a non-metal or metalloid to those atoms.", "Electrons between the atoms, as in an electride, count as an atom's unless the density has a maximum there.", "The remaining notes are on the crystal's structure and ground state.", "Without a U, r²SCAN+rVV10 can turn an insulating oxide or halide with moments into a metal.", "r²SCAN+rVV10 can give a metal moments that are too large, or that the real one lacks, and can choose the wrong order."], "caution": "The crystal's structure or ground state is in some doubt; see the notes after the results.", "values": {"mean_charges_e": {"Sc": 1.52, "H": -0.87, "Br": -0.73}, "charges_of_unlike_sites_e": {"Sc1": 1.66, "Sc2": 1.39, "Br1": -0.73, "Br2": -0.75, "Br3": -0.69}, "mean_basin_volumes_Å3": {"Sc": 12.5, "H": 8.7, "Br": 35.5}}, "structure": {"cell": {"a": 16.661, "b": 3.604, "c": 9.919, "beta": 109.35}, "sites": [["Sc", "4i", 0.0816, 0, 0.2641], ["Sc", "4i", 0.4203, 0, 0.0301], ["H", "4i", 0.4532, 0, 0.8492], ["Br", "4i", 0.0823, 0, 0.7607], ["Br", "4i", 0.1987, 0, 0.134], ["Br", "4i", 0.3598, 0, 0.5327]], "relaxed_in": "r²SCAN+rVV10", "starting_structure": "a calculated one from the Alexandria database"}, "ground_state": {"method": "r²SCAN+rVV10", "program": "our DFT code", "energy_above_hull_meV_per_atom": 64, "magnetic_order": "ferromagnetic", "kind_of_order_is_decided_in_this_method": false}, "notes_on_the_results": {"notes": ["The remaining notes are on the crystal's structure and ground state.", "The magnetic order is undecided, since the lowest states are too close to rank with confidence."]}, "run_times": {"this_property": ["Our DFT code, r²SCAN+rVV10 single point with Bader charges (12 atoms, 432 k-points, spin-polarised): 99 s on 16 vCPUs (Intel Xeon)."]}}